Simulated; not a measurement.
{"formula": "Ba8Bi5F", "space_group": "I-4", "property": "orbital make-up of the electronic states", "method": {"name": "r²SCAN+rVV10, with Löwdin's projections of the states", "program": "our DFT code", "known_error": "In our tests on 61 crystals, our DFT code and VASP agreed within 0.05 eV on a centre and 1 point on a share nine times in ten, but another choice of orbitals often changes a share by 10 to 60% of itself, and typically moves a centre by 0.1 eV, or by 0.3 for an early metal's d and 0.7 for a metal's p."}, "notes": ["Our DFT code projects the states on free atoms' orbitals, made orthogonal by Löwdin's method, and our own script averages over energy, so counts and shares are approximate.", "A shell's centre is the mean energy of the middle 80% of its filled states, over all its element's atoms, and its marks are the means around their 10% and 90% points. Its count includes its share of the bonds, so a formally empty shell has one too.", "What a shell has below the lowest energy that is counted, as in the 2s bands of N, O and F, is left out, so its count can be short.", "Energies are from the valence-band top, and states are counted down to −12 eV, or −17 for Ba 5p and Bi 6s. A shell may have gaps between its marks, so its centre is a mean and needn't be a level. Weight in a distant band can pull a mark far out, and the centre too.", "The shares of the highest filled and the lowest empty state are means over any states that are degenerate with them. Those within 0.3 eV can differ, since a flatter band nearby can outweigh that state.", "The rest of the states lies in shells that aren't named, such as most elements' outer s, or in no orbital, as between the atoms. Most metals' empty p shells aren't projected on, so their neighbours' counts and shares take in part of that weight.", "The empty d shell of Ba is projected on for the shares, and not for the counts.", "The d shell of Ba is wide enough to take in part of the neighbours' states, so its weight in the filled states can be too high.", "These states are calculated without spin–orbit coupling, which would split Ba 5p and Bi 6p, and could mix or swap the make-up of the band edges.", "The remaining notes are on the crystal's structure and ground state.", "The ground state's two gaps alone don't show whether spin–orbit coupling has inverted the bands.", "Without spin–orbit coupling, the gap in r²SCAN+rVV10 of a compound of Pb, Bi or Po can be far wider than the real one, as it is in PbTe and Bi₂Te₃.", "With spin–orbit coupling a gap in r²SCAN+rVV10 is usually too narrow, unless the bands are inverted, so it needn't be nearer the real one than the gap without."], "structure": {"cell": {"a": 10.367, "c": 10.703}, "sites": [["Ba", "8g", 0.0642, 0.1961, 0.2963], ["Ba", "8g", 0.0779, 0.3161, 0.9276], ["Bi", "2a", 0, 0, 0], ["Bi", "8g", 0.1255, 0.2485, 0.6161], ["F", "2c", 0, 0.5, 0.25]], "relaxed_in": "r²SCAN+rVV10", "starting_structure": "a calculated one from the Alexandria database"}, "values": {"filled_shells": {"Ba 5p": {"electrons_per_atom": 6.0, "centre_eV": -13.82, "lower_mark_eV": -14.1, "upper_mark_eV": -13.5}, "Bi 6s": {"electrons_per_atom": 1.8, "centre_eV": -9.55, "lower_mark_eV": -10.2, "upper_mark_eV": -9.4}, "Bi 6p": {"electrons_per_atom": 4.8, "centre_eV": -1.06, "lower_mark_eV": -1.9, "upper_mark_eV": -0.4}, "F 2p": {"electrons_per_atom": 5.8, "centre_eV": -4.81, "lower_mark_eV": -4.9, "upper_mark_eV": -4.7}}, "shares_within_0.3_eV_of_the_valence_band_top_percent": {"Bi 6p": 71, "Ba 5d": 24, "the rest": 4}, "shares_within_0.3_eV_of_the_conduction_band_bottom_percent": {"Ba 5d": 67, "Bi 6p": 5, "Bi 6s": 3, "the rest": 24}, "shares_of_the_highest_filled_state_percent": {"Bi 6p": 76, "Ba 5d": 18, "F 2p": 1, "the rest": 5}, "shares_of_the_lowest_empty_state_percent": {"Ba 5d": 55, "Bi 6s": 7, "Bi 6p": 1, "the rest": 37}}, "ground_state": {"method": "r²SCAN+rVV10", "program": "our DFT code", "energy_above_hull_meV_per_atom": 99, "magnetic_order": "none"}, "notes_on_the_results": {"notes": ["The highest energy at which Ba 5p holds most of the states is −13.49 eV, and the next band begins 3.50 eV above that."]}, "run_times": {"this_property": ["Our DFT code, r²SCAN+rVV10 single point with density of states, 2 runs (14 atoms, 4×4×4 k-mesh, 8×8×8 k-mesh for the density of states): 78 to 89 s each on 16 vCPUs (AMD EPYC).", "Of these, the runs added for the analysis of the shells (methods run: r²SCAN+rVV10) used 24 vCPU-minutes.", "Of these, the runs added for the analysis of the band edges (methods run: r²SCAN+rVV10) used 21 vCPU-minutes.", "A calculation may also rest on runs that weren't added for it."]}}